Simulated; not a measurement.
{"formula": "Hg2SnBr8", "space_group": "C2/m", "property": "Mössbauer parameters", "of": {"nucleus": "119Sn"}, "method": {"name": "r²SCAN+rVV10", "program": "dft", "known_error": "In our tests its isomer shifts missed 27 measured ones by 0.12 mm/s on average, and its splittings were typically a quarter off, and too large for tin(II)."}, "notes": ["The parameters are for atoms at rest. Velocities are for the γ ray of 23.87 keV. The splitting has the sign of eQVzz, for the excited level's tabulated quadrupole moment Q of −132 mb (Stone, IAEA, INDC(NDS)-0833, 2021).", "The isomer shift is against CaSnO₃ or SnO₂, from the density at the nucleus by a straight line that is fitted to the measured shifts of 27 sites. How well it ranks similar crystals hasn't been tested.", "Spin–orbit coupling is left out, which can move the gradients at and beside Hg and Sn. In our tests it moved some heavy elements' by next to nothing, and Bi's in Bi₂Se₃ by over half.", "The remaining notes are on the crystal's structure and ground state.", "The gap of a halide in r²SCAN+rVV10 is typically 25 to 35% too narrow, by our tests."], "values": {"sites": {"Sn": {"isomer_shift_mm_per_s": 1.18, "quadrupole_splitting_mm_per_s": 0.36, "Vzz_1e21_V_per_m2": -4.34, "asymmetry": 0.26, "Vzz_axis": "towards a neighbouring Br"}}}, "structure": {"cell": {"a": 14.448, "b": 7.634, "c": 6.597, "beta": 96.76}, "sites": [["Hg", "4i", 0.1919, 0, 0.675], ["Sn", "2a", 0, 0, 0], ["Br", "4i", 0.1612, 0, 0.2242], ["Br", "4i", 0.3606, 0, 0.6588], ["Br", "8j", 0.0689, 0.2419, 0.7707]], "relaxed_in": "r²SCAN+rVV10", "starting_structure": "a calculated one from the Alexandria database"}, "ground_state": {"method": "r²SCAN+rVV10", "program": "dft", "energy_above_hull_meV_per_atom": 74, "magnetic_order": "none"}, "notes_on_the_results": {"notes": ["By Löwdin's projections, Sn's valence shell holds 1.21 s and 1.89 p electrons, of which the p orbital along the axis of Vzz holds 0.64 electrons, and the two across it 0.62 each on average. These counts move charge from anions to cations, so they compare only between sites with like neighbours, and to about 0.03 electron. In our tests an imbalance of under 0.2 electron followed the gradient poorly. In a few test crystals an s electron was worth about +3.6 mm/s of shift, and a p electron −0.4."]}, "run_times": {"this_property": ["r²SCAN+rVV10 single point with electric field gradients (11 atoms, 120 k-points): 6 s on 16 vCPUs (AMD EPYC).", "r²SCAN+rVV10 single point (11 atoms, 120 k-points): 16 s on 16 vCPUs (Intel Xeon).", "Together these used 5.9 vCPU-minutes."]}}